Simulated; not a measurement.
{"kind": "the pinning of a ferroelectric domain wall by a point defect", "material": "HfO₂", "phase": "the polar orthorhombic phase (Pca2₁), with its long axis a, its polar and spacer layers of oxygen stacked along b, and its polar axis c. Its non-polar parent is taken as the cubic fluorite", "condition": "on its own relaxed lattice", "wall": "180° wall on (010), with the tetragonal pattern reversed and the polar layers in register, which is locally Pbca", "domains": "B is A under the operation (a,b,−c) about a cation's site of the cubic fluorite. The tetragonal pattern is the oxygen columns' alternating shift along a.", "route": "As the wall moves, each oxygen stays within its own tetrahedron of cations. A layer at the wall can shear into the monoclinic phase, which may be lower, and isn't counted as a form of this wall.", "defect": "N in place of O, with a charge of −1", "site": "at (0.25, 0.75, 0.25) of the non-polar parent's cell. The oxygen's site has 3 cation neighbours in A and 3 in B", "method": "Plane-wave PAW DFT at 0 K, with no applied field and no zero-point energy, in our DFT code, whose builds are named with the runs below. The main method is r²SCAN+rVV10, on whose forces the structures were relaxed. The periodic cell has 168 sites and two walls, and is 35 Å long. Its vectors are held at the clean cell's, midway through a step. The defect repeats every 7.3 Å along the wall, one to 53 Å², and every energy is for that area. A uniform background balances its charge, with no correction. Its images make a charged sheet, whose field can attract a wall that is more polarisable than a domain. One wall was put at 4 places, 5.0 Å apart. At each, the defect began on its own site, wherever the switching had carried that, and its diffusion wasn't searched. Deep in a domain the defect lies 12.5 Å or more from either wall. Each time DFT relaxed it, the learned potential PET-MAD then relaxed 11 shaken copies, and DFT tried the lowest other forms that it found, and those from the wall's other places, if any. PET-MAD also relaxed up to 12 starts each time with one nearby oxygen moved by about 1 Å. DFT tried up to three low forms from those, and any like forms from the other places, short of a hop, which lowered none of the structures. Switching carries the defect along, and a wall that leaves it behind wasn't calculated. A wall's stated distance leaves out any slide or lean of under a fifth of a step. At its lowest place, the host's moves and any empty site count from a clean cell whose wall lies only about there, which can shift them by 0.1 Å or more. A climbing elastic band joins each place to the next. It began on the clean wall's path, and on another too where PET-MAD found a lower one from other orders of the moving rows. The values in r²SCAN, PBEsol, LDA and HSE06 are single points on the main method's structures, stretched to each one's own lattice, which tend to agree better than separate relaxations would. Our DFT code's energies are on a shifted 2×2×1 k-mesh, at a cutoff of 540 eV (510 in HSE06). Its search for lower electronic states was on for each of those points, which were closed shells, without spin.", "numerical_checks": "For 55 cases in AlN, GaN and ZnO, a cell of 1.5 or 2 times the area, with longer columns, changed 54 bindings by 0.012 eV on average (7% of their mean size, and 0.15 eV at most, though some under 0.04 eV rose by half or more), and one by 0.22 eV, or 46% (GaN's N vacancy with a charge of +3, which took another form in the wider cell). But the barrier through the defect, less the clean wall's, fell in 46 of the 47 that have one, on average by about 100% of its mean size, and in nine enough to change its sign. For three defects in PbTiO₃, at 2.25 times the area, those two changes were 27% and 87%. For six at HfO₂'s Pbca wall, at twice the area, they were 7% and 104%, and for a charged vacancy the second changed sign. At another of HfO₂'s (010) walls three bindings fell by 8 to 38%, most for a charged vacancy that had held the wall partway through a step. So barriers, and such bindings, hold only for the cell that is named. Other walls of fluorites, and the niobates, hadn't been compared so. In 16 cases VASP's bindings on the same structures differed by 4% on average. Three times as many shaken copies changed none of 15 defects in AlN, HfO₂ and PbTiO₃ by over 1 meV, but shakes can miss a lower form altogether. Only fluorites can have had such starts, and the method says if they did. ", "series": ["The 180° wall on (010), with the tetragonal pattern reversed and the polar layers in register, which is locally Pbca, moving so that each oxygen stays within its own tetrahedron of cations, in HfO₂, on its own relaxed lattice, with a defect at (0.25, 0.75, 0.25) of the non-polar parent's cell, in a supercell of 168 sites, changing the defect", "The 180° wall on (010), with the tetragonal pattern reversed and the polar layers in register, which is locally Pbca, moving so that each oxygen stays within its own tetrahedron of cations, with N in place of O, with a charge of −1, at (0.25, 0.75, 0.25) of the non-polar parent's cell, in a supercell of 168 sites, changing the crystal"], "lab_check": "No measured wall energy, barrier or binding energy was found for HfO₂ or ZrO₂, so these values are unchecked. Of the first twelve 180° walls calculated in Hf₀.₅Zr₀.₅O₂, the main method's lowest is the one that is locally Pbca, which is the one that has been imaged (PMC8814215). That is a weak test, since earlier calculations agree. A preprint's line scans find more La at two of HfO₂'s walls than in the domains (arXiv:2603.15041), and our mark, set beforehand, was that La paired with a vacancy binds by over 0.05 eV at more than half of the walls. It does so at four of the six that were calculated, one of them by only 0.07 eV, and the other two give no binding, since the vacancy hops. That too is weak, as it tests only a sign, and our rule for telling a hop was settled after those runs.", "frame": "The wall lies in the xy plane, with the domain A above it and B below, and a step moves it upwards, so that B grows. From the non-polar parent, A's cations are shifted against its anions towards +x, and B's towards −x, and at a 90° wall both towards +z as well. A row is a line of atoms along x.", "meanings": "The binding energy is how far the lowest of the wall's places lies below the defect deep in the domain that it prefers. It's about zero or negative for a defect that repels the wall. It's counted from the named site, and another may be far lower even in a domain. The highest climb is the largest rise from any place to a later one as the wall passes, where steps beyond those calculated are taken to have the clean barrier.", "binding_energy_eV": {"r²SCAN+rVV10": 0.049, "r²SCAN": 0.056, "PBEsol": 0.049, "LDA": 0.043, "HSE06": 0.061}, "energy_deep_in_B_less_that_deep_in_A_eV": {"r²SCAN+rVV10": 0.0, "r²SCAN": 0.0, "PBEsol": 0.0, "LDA": 0.0, "HSE06": 0.0}, "clean_wall's_barrier_eV": {"r²SCAN+rVV10": 2.124, "r²SCAN": 2.063, "PBEsol": 1.937, "LDA": 1.975, "HSE06": 1.934}, "barrier_of_the_step_through_the_defect_upwards_and_downwards_eV": {"r²SCAN+rVV10": [1.985, 2.03], "r²SCAN": [1.942, 1.994], "PBEsol": [1.791, 1.835], "LDA": [1.784, 1.823], "HSE06": [1.755, 1.812]}, "highest_climb_to_pass_the_defect_upwards_and_downwards_eV": {"r²SCAN+rVV10": [2.376, 2.333], "r²SCAN": [2.302, 2.254], "PBEsol": [2.165, 2.123], "LDA": [2.224, 2.186], "HSE06": [2.174, 2.121]}, "agreement": "The methods agree on the sign of the defect's binding energy to the wall, and span 30% of the largest value. The methods agree on the sign of the barrier of the step through the defect, as the mean of its two directions, less the clean wall's, and span 44% of the largest value. The methods agree on the sign of the highest climb to pass the defect, in the harder direction, less the clean wall's barrier, and span 9% of the largest value.", "as_the_wall_passes": {"states": ["defect deep in A", "wall 7.5 Å below the defect", "top of band 1", "wall 2.5 Å below the defect", "top of band 2", "wall 2.5 Å above the defect", "top of band 3", "wall 7.5 Å above the defect", "defect deep in B"], "energies_eV": {"r²SCAN+rVV10": [0.0, 0.0, 2.215, -0.004, 1.981, -0.049, 2.327, -0.006, 0.0], "r²SCAN": [0.0, 0.001, 2.132, -0.003, 1.938, -0.056, 2.246, -0.008, 0.0], "PBEsol": [0.0, 0.001, 2.015, -0.004, 1.786, -0.049, 2.117, -0.006, 0.0], "LDA": [0.0, 0.0, 2.087, -0.004, 1.78, -0.043, 2.181, -0.005, 0.0], "HSE06": [0.0, 0.002, 2.01, -0.004, 1.751, -0.061, 2.113, -0.008, 0.0]}}, "in_r²SCAN+rVV10": {"clean_wall_energy_mJ_per_m2": -39, "single_domain": {"lattice_Å": {"a": 5.231, "b": 5.018, "c": 5.043}, "change_of_polarisation_as_the_wall_passes_by_Berry_phases_µC_per_cm2": 108.0}, "deep_in_A": {"N in place of O": {"distances_to_the_nearest_counter_ions_Å": [1.99, 2.06, 2.08, 3.25], "Bader_charge": -1.7}, "furthest_move_of_a_host_atom": "O, by 0.09 Å"}, "deep_in_B": {"N in place of O": {"distances_to_the_nearest_counter_ions_Å": [1.99, 2.06, 2.08, 3.25], "Bader_charge": -1.7}, "furthest_move_of_a_host_atom": "O, by 0.09 Å"}, "at_the_lowest_of_the_wall's_places": {"N in place of O": {"distances_to_the_nearest_counter_ions_Å": [2.0, 2.05, 2.09, 3.3], "Bader_charge": -1.71}, "furthest_move_of_a_host_atom": "O, by 0.08 Å"}}, "from_the_last_filled_level_to_the_first_empty_one_on_the_k-mesh_deep_in_A_deep_in_B_and_at_the_lowest_place_eV": {"about": "The charged sheet bends the bands across this cell, which can narrow these by 1 eV or more, and in a squat cell its images can widen them. So they're neither the crystal's gap nor a lone defect's level.", "r²SCAN+rVV10": [3.53, 3.52, 3.57], "HSE06": [4.39, 4.39, 4.44], "with_the_walls_and_no_defect": {"r²SCAN+rVV10": 5.1, "HSE06": 6.25}}, "structure_in_r²SCAN+rVV10": {"about": "The atoms within 3.9 Å of the defect at the lowest of the wall's places, in Å from it.", "atoms": ["N 0.000 0.000 0.000", "Hf 0.661 -0.825 -1.693", "Hf 0.636 1.722 0.909", "Hf -1.838 -0.457 0.894", "O -0.635 0.715 2.395", "O 0.008 2.639 -0.817", "O 0.013 -2.654 -0.822", "O -0.652 -2.049 1.886", "O 2.563 1.308 -0.003", "O -2.572 1.297 -0.037", "O -0.604 0.728 -2.755", "O -2.536 -1.341 -0.807", "O 2.563 -1.330 -0.823", "O 1.901 0.585 2.339", "O 1.865 -1.919 1.865", "Hf -1.839 2.115 -1.745", "Hf 3.145 -0.488 0.928", "O 1.922 0.576 -2.712", "Hf 0.586 -0.841 3.216", "Hf 0.626 -3.469 0.934", "O -0.594 -1.901 -3.137", "O -0.661 3.197 1.855"]}, "run_times": ["r²SCAN+rVV10 relaxation of the unit cell in our DFT code, with starts or steps proposed by the learned potential PET-MAD, and its Berry phases (12 atoms): 73 s on 8 vCPUs (AMD EPYC).", "r²SCAN+rVV10 relaxations and elastic bands of a clean wall in our DFT code, with starts or steps proposed by the learned potential PET-MAD and a rough term for long-range fields (84 atoms): 2,185 s on 16 vCPUs (AMD EPYC).", "r²SCAN+rVV10 single points in our DFT code, with a search for lower electronic states, 3 runs (84 to 168 atoms): 265 to 3,802 s each on 16 vCPUs (AMD EPYC, Intel Xeon).", "r²SCAN+rVV10 relaxations and elastic bands of the clean wall in the defect's cell, in our DFT code, with starts or steps proposed by the learned potential PET-MAD (168 atoms): 2,914 s on 16 vCPUs (AMD EPYC).", "r²SCAN+rVV10 relaxations of the defect with the wall at one place, in our DFT code, with starts or steps proposed by the learned potential PET-MAD, 6 runs (168 atoms): 206 to 624 s each on 16 vCPUs (AMD EPYC, AMD EPYC 9R45, Intel Xeon).", "r²SCAN+rVV10 relaxations in our DFT code, where the defect's forms at the wall's places differed, from each other's: 4 s on 16 vCPUs (AMD EPYC 9R45).", "a search by the learned potential PET-MAD for forms of the defect with one anion moved far, and r²SCAN+rVV10 relaxations in our DFT code of any low ones, 6 runs: 82 to 196 s each on 16 vCPUs (AMD EPYC, AMD EPYC 9755, Intel Xeon, Intel Xeon Platinum 8488C).", "r²SCAN+rVV10 elastic bands of one step of the wall, in our DFT code, with starts or steps proposed by the learned potential PET-MAD, 3 runs (168 atoms): 1,534 to 5,944 s each on 16 vCPUs (AMD EPYC, AMD EPYC 9755).", "r²SCAN relaxation of the unit cell in our DFT code, with starts or steps proposed by the learned potential PET-MAD, and its Berry phases (12 atoms): 61 s on 8 vCPUs (AMD EPYC).", "r²SCAN single points in our DFT code, with a search for lower electronic states, 2 runs (168 atoms): 803 to 1,771 s each on 16 vCPUs (AMD EPYC, Intel Xeon).", "PBEsol relaxation of the unit cell in our DFT code, with starts or steps proposed by the learned potential PET-MAD, and its Berry phases (12 atoms): 63 s on 8 vCPUs (AMD EPYC).", "PBEsol single points in our DFT code, with a search for lower electronic states, 2 runs (168 atoms): 190 to 469 s each on 16 vCPUs (Intel Xeon).", "LDA relaxation of the unit cell in our DFT code, with starts or steps proposed by the learned potential PET-MAD, and its Berry phases (12 atoms): 55 s on 8 vCPUs (AMD EPYC).", "LDA single points in our DFT code, with a search for lower electronic states, 2 runs (168 atoms): 209 to 1,074 s each on 16 vCPUs (AMD EPYC, Intel Xeon).", "HSE06 relaxation of the unit cell in our DFT code, with starts or steps proposed by the learned potential PET-MAD (12 atoms): 63 s on 8 vCPUs (AMD EPYC).", "HSE06 single points in our DFT code, with a search for lower electronic states, 2 runs (168 atoms): 111 to 202 s each on one H100."]}